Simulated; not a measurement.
{"formula": "HfZr2Ni3PdAs4", "space_group": "Pm", "property": "plasma frequency and Fermi velocity", "method": {"name": "r²SCAN", "program": "The DFT code and BoltzTraP2 26.3.1", "known_error": "In our tests on 28 metals, its plasma frequencies missed the measured ones by 13% in the median and were mostly too high, most of all in the magnets Fe and FeSn, at 1.7 and 2.6 times the measured."}, "notes": ["BoltzTraP2 interpolated the bands from 819 irreducible k-points. The sums over the Fermi surface are at 300 K, without spin–orbit coupling. The plasma frequency is Drude's, unscreened. All electrons are taken to have one mean free path λ, which isn't calculated. Correlations that make electrons heavier are left out."], "caution": "Some of these results are doubtful; see the notes after them.", "structure": {"cell": {"a": 6.523, "b": 3.83, "c": 7.323, "beta": 89.97}, "sites": [["Hf", "1a", 0, 0, 0], ["Zr", "1a", 0.4863, 0, 0.8749], ["Zr", "1b", 0.5463, 0.5, 0.4911], ["Ni", "1a", 0.3939, 0, 0.2428], ["Ni", "1b", 0.1769, 0.5, 0.7465], ["Ni", "1b", 0.6415, 0.5, 0.1254], ["Pd", "1a", 0.8793, 0, 0.6132], ["As", "1a", 0.2597, 0, 0.5549], ["As", "1a", 0.7704, 0, 0.2882], ["As", "1b", 0.2709, 0.5, 0.0833], ["As", "1b", 0.7811, 0.5, 0.8197]], "relaxed_in": "r²SCAN", "starting_structure": "a calculated one from the Open Quantum Materials Database"}, "values": {"plasma_frequency_eV": 1.01, "rms_fermi_velocity_1e5_m_per_s": 2.39, "resistivity_times_mean_free_path_1e-16_ohm_m2": 124, "lowest_plasma_frequency_eV": 0.79, "highest_plasma_frequency_eV": 1.15, "resistivity_times_mean_free_path_along_best_axis_1e-16_ohm_m2": 93.1, "resistivity_times_mean_free_path_along_worst_axis_1e-16_ohm_m2": 192}, "ground_state": {"method": "r²SCAN", "program": "dft", "energy_above_hull_meV_per_atom": 41, "magnetic_order": "none"}, "notes_on_the_results": {"notes": ["The plasma frequency is 1.15 eV along b, 1.05 at 2° from [10−1] and 0.79 at 5° from [101], with a root mean square of 1.01. On their own k-mesh, these sums have 0.11 states per eV and atom at the Fermi level.", "The resistivity times λ is 93.1 × 10⁻¹⁶ Ω m² along b, 121 along [10−1] and 192 at 5° from [101], with a harmonic mean of 124.", "In this method it has few carriers, whose number rests on a slight overlap of the bands, so these figures are only rough."]}, "run_times": {"this_property": ["r²SCAN single point with band energies, 5 runs (11 atoms, 240 k-points): from 40 s (bands at 120 k-points) to 66 s (bands at 320 k-points) on 16 vCPUs (Intel Xeon), summing to 4.5 min.", "BoltzTraP2, band interpolation and Boltzmann transport, 3 runs (11 atoms, 4 bands): from 3 s (120 irreducible k-points) to 5 s (819 irreducible k-points) on 4 vCPUs (AMD EPYC), summing to 11 s.", "Together these used 72 vCPU-minutes."]}}